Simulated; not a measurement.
{"formula": "ZnGa2O4", "space_group": "Fd-3m", "property": "the optical frequencies, with the atoms that move in each", "method": {"name": "lattice dynamics at Γ, starting from the crystal as relaxed in HSEsol", "program": "our DFT code", "run_in": "HSEsol", "as_run": ["Our DFT code calculated the vibrations at Γ by perturbation theory in HSEsol, for the relaxed crystal."], "in_general": "The harmonic frequencies at the zone centre of the primitive cell are calculated in the ground state's own method and magnetic order, for a metal or an insulator. They leave out the longitudinal shift, anharmonicity and the rest of the zone, so they can't show that a crystal is stable. Against 15 or more crystals' measurements, r²SCAN's and HSE06's highest frequency was typically 2 or 3% off, more if soft. Our DFT code gives the force constants, or VASP the forces on displaced atoms, from which our own scripts take them. The scripts impose the crystal's symmetry and the acoustic sum rule, and find the modes."}, "notes": ["Our DFT code calculated the vibrations at Γ by perturbation theory in HSEsol, for the relaxed crystal."], "values": {"lowest_optical_vibration_at_Γ_in_cm⁻¹": 137, "highest_vibration_at_Γ_without_the_longitudinal_shift_in_cm⁻¹": 732}, "structure": {"origin_choice": 2, "cell": {"a": 8.263}, "sites": [["Zn", "8a", 0.125, 0.125, 0.125], ["Ga", "16d", 0.5, 0.5, 0.5], ["O", "32e", 0.2617, 0.2617, 0.2617]], "relaxed_in": "HSEsol", "starting_structure": "a calculated one from the Materials Project"}, "notes_on_the_results": {"notes": ["Optical vibrations at Γ in cm⁻¹, each with the element that has the largest share of its kinetic energy: 137 (×3, 93% Ga), 179 (×3, 54% Zn), 189 (×3, 94% Zn), 224 (×2, 99% Ga), 339 (×3, 71% Ga), 339 (×3, 100% O), 377 (×2, 100% O), 407 (×3, 68% O), 413 (99% Ga), 433 (×3, 93% O), 478 (×3, 95% O), 568 (×2, 99% O), 574 (×3, 91% O), 626 (×3, 99% O), 716 (99% O), 732 (100% O). In a polar crystal these are the transverse frequencies.", "Each element's frequency in cm⁻¹, if one of its atoms moved in every primitive cell, all in step, with the other atoms held, as a root mean square over sites and directions: Zn 216, Ga 271 and O 498. The root mean square of all the frequencies at Γ, with the three acoustic ones as zero, is 411 cm⁻¹."]}, "run_times": {"this_calculation": ["Our DFT code, HSEsol DFPT Γ-point phonons with their ground state (14 atoms, 4×4×4 k-mesh): 8.0 min on 16 vCPUs (Intel Xeon)."]}}